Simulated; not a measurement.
{"fragment": "COH", "formula": "CHO", "face": "CoAl(110)", "about": "Part of a network of reactions for the thermal atomic layer deposition of CoAl on itself. The slab was cut from the crystal at rev-vdW-DF2's lattice (a = 2.839 Å), and is 6.2 Å thick, with its lowest 50% of atoms held and Al and Co outermost. It's the face that NiAl and RhAl have lowest in rev-vdW-DF2, and its surface energy is 5% above that of CoAl's own lowest, (210), at the middle of the film's range of chemical potentials. In rev-vdW-DF2's tests of this slab with Cl, CO and an adatom, a finer k-mesh than the energies' moved an energy of adsorption by up to 0.02 eV (0.8%), a wider cell (where the site was the same) by 0.006 eV (0.3%), and more held layers by 0.04 eV (1.9%), where the percentages are of those energies' mean size. The clean slab has no moment in rev-vdW-DF2, but r²SCAN+rVV10 has a magnetic state that is 41 meV an atom lower, which isn't used.", "method": "Plane-wave PAW DFT. rev-vdW-DF2 made the structures and vibrations, from starts that learned potentials proposed, and r²SCAN+rVV10, optB88-vdW and RPBE are single points on those structures. optB88-vdW is close kin to rev-vdW-DF2, so their agreement shows little, and RPBE has no dispersion, so it binds large fragments too weakly. A star marks what is adsorbed. Each fragment is alone in its cell on a clean face, where a film that grows is crowded and rough. Energies are electronic, with no zero-point energy unless they say so. The slab is Al32Co32, with its lowest 32 atoms held, in a cell of 0.91 nm² by 22.5 Å, with a dipole correction. Its k-mesh is 2×2 shifted for structures and 3×3 shifted for energies, which are extrapolated from a Gaussian smearing of 0.2 eV. Each energy had a search for lower electronic states. rev-vdW-DF2's also tested for a magnet, and the other methods have spin only where it found one. Free molecules and solids were relaxed in rev-vdW-DF2 too, in cells and meshes of their own, and each method has one cutoff for them and the slab. Atoms count as bonded within 1.22 times the sum of their covalent radii plus 0.1 Å, and hollows of different stacking aren't told apart. Wavenumbers are with the slab held still, so by the reduced mass the stretch of a bond to one of its atoms is too low, by up to about half where that atom is much the lighter.", "search": "The learned potential PET-MAD relaxed 40 starts, which were made by docking it at random sites. It then tried 16 changes to the lowest. Another learned potential relaxed 96 more starts. DFT relaxed 2 of the proposed structures.", "known_errors": ["Against 9 binding energies of H, O and small molecules on Ru, Rh and Ir, derived from measurements, the mean absolute error was 0.33 eV (29% of the mean size) in rev-vdW-DF2, 0.49 (43%) in r²SCAN+rVV10, 0.33 (29%) in optB88-vdW and 0.29 (25%) in RPBE. In rev-vdW-DF2, all of them were too strong. RPBE's error is mostly that of NH₃ and two alkanes, which it binds too weakly or not at all. In rev-vdW-DF2, 7 differences between them of over 0.2 eV (0.61 on average) were 25% off, and 100% had the right sign. So rev-vdW-DF2 missed our pass mark (0.2 eV and 25%, with differences under 50% off and 85% right in sign). Trends between faces are barely tested. No measured case had a halogen, a precursor or a large ligand, or was on Mo or a compound.", "A random 75 early fragments were searched again, about three times as hard and from another seed. In rev-vdW-DF2 that found a state over 0.1 eV lower (3% of a mean formation energy) in 6 of them, by at most 0.8 eV. The larger ones among them had had about 50 to 65 starts on PET-MAD, where later ones have 112."], "first_starts_that_became_something_else_on_PET-MAD": {"OH* + C*": 3, "CO* + H*": 1}, "formation_energy_eV": {"reaction": "CH4(g) + H2O(g) → COH* + 2.5 H2(g)", "rev-vdW-DF2": 0.99, "r²SCAN+rVV10": 1.05, "optB88-vdW": 1.04, "RPBE": 1.57, "range": "0.58 eV, 50% of their mean size (0.06 eV without RPBE)", "signs": "agree"}, "in_rev-vdW-DF2": {"bonded": "C to 2 Al and 2 Co", "bonds_to_the_slab_Å": {"C1–Co(s)": [1.82, 1.83], "C1–Al(s)": [2.43, 2.43]}, "own_bonds_Å": {"C1–O2": 1.33, "O2–H3": 0.98}, "bader_charge_e": -0.65, "bader_charges_e": {"C1": -0.13, "O2": -1.09, "H3": 0.57}, "work_function_eV": {"clean": 5.0, "with_it": 4.68}, "d_band_centre_of_the_bonded_atoms_when_clean_eV": -0.72, "largest_move_of_a_slab_atom_Å": 0.15, "wavenumbers_cm-1": "100 177 351 416 442 484 1134 1255 3518", "structure_Å": "C1 0.00 0.00 1.16; O2 0.01 0.02 2.49; H3 -0.52 -0.73 2.84; Al(s) -1.73 1.22 -0.03; Al(s) 1.73 -1.23 -0.03; Co(s) -0.75 -1.07 -0.12; Co(s) 0.75 1.05 -0.12"}, "run_times": ["a search for a fragment's poses with the learned potential PET-MAD (67 atoms): 149 s on 16 vCPUs (AMD EPYC).", "relaxations with a learned potential, and not DFT (67 atoms): 12 s on one shared H100.", "rev-vdW-DF2 relaxation of a slab, 3 runs (64 to 67 atoms): 17 to 105 s each on 16 vCPUs (AMD EPYC).", "rev-vdW-DF2 single point on a slab, with a search for lower electronic states, 3 runs (64 to 67 atoms): 11 to 430 s each on 16 vCPUs (AMD EPYC).", "r²SCAN+rVV10 single point on a slab, with a search for lower electronic states, 2 runs (64 to 67 atoms): 62 to 107 s each on 16 vCPUs (AMD EPYC).", "optB88-vdW single point on a slab, with a search for lower electronic states, 2 runs (64 to 67 atoms): 23 to 42 s each on 16 vCPUs (AMD EPYC).", "RPBE single point on a slab, with a search for lower electronic states, 2 runs (64 to 67 atoms): 15 to 29 s each on 16 vCPUs (AMD EPYC).", "rev-vdW-DF2 force constants of an adsorbate by finite differences in the DFT code (67 atoms): 237 s on 16 vCPUs (AMD EPYC)."]}